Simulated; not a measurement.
{"formula": "BaAuF4", "space_group": "I4/mcm", "property": "band gap and magnetic moments under pressure", "method": {"name": "r²SCAN, from cells of slightly less and more volume with the shape and atoms relaxed, at 0 K", "program": "dft", "known_error": "In our tests of r²SCAN on nine mostly stiff crystals without moments, the gap's dE/d ln V was on average 1.0 eV from the measured one and its dE/dP 7 meV per GPa, though a soft crystal's error per GPa can be many times that, and those tests say nothing of a magnet's slopes."}, "notes": ["The slopes leave out spin–orbit coupling, which can change them.", "The remaining notes are on the crystal's structure and ground state.", "With spin–orbit coupling a gap in r²SCAN is usually too narrow, so it needn't be nearer the real one than the gap without.", "r²SCAN can choose the wrong magnetic order, or give one to a crystal that really has none."], "caution": "Some of these results are doubtful; see the notes after them.", "values": {"gap_slope_with_pressure_meV_per_GPa": 2.3, "gap_slope_with_log_volume_eV": -0.13, "least_direct_gap_slope_with_log_volume_eV": -0.18, "log_moment_slope_with_log_volume": 0.06, "hydrostatic_bulk_modulus_GPa": 56.7}, "structure": {"cell": {"a": 6.178, "c": 11.395}, "sites": [["Ba", "4a", 0, 0, 0.25], ["Au", "4d", 0, 0.5, 0], ["F", "16l", 0.1732, 0.6732, 0.1288]], "relaxed_in": "r²SCAN", "starting_structure": "a calculated one from the Alexandria database"}, "ground_state": {"method": "r²SCAN", "program": "dft", "energy_above_hull_meV_per_atom": 71, "band_gap_eV": 1.44, "band_gap_with_spin_orbit_eV": 1.32, "magnetic_order": "antiferromagnetic"}, "notes_on_the_results": {"notes": ["With 2% less and more volume (steps of 0.02 in ln V), and the shape and atoms relaxed, in the same magnetic order, the pressure changes by +1.18 and −1.09 GPa, which is a bulk modulus of 56.7 GPa. Each 1% of volume changes a by 0.38% and c by 0.24%.", "The r²SCAN gap changes by +3 meV when squeezed and by −3 meV when stretched, so dE/d ln V is −0.13 eV and dE/dP is 2.3 meV per GPa.", "The least direct gap changes by +3 meV when squeezed and by −4 meV when stretched, so its dE/d ln V is −0.18 eV and its dE/dP is 3.2 meV per GPa.", "The integral of the spin density's size, which is 0.19 μB per atom, changes by −0.12% when squeezed and by +0.13% when stretched, so d ln m/d ln V is 0.06.", "A slope of under 1 eV in the volume is within the method's error, so even its sign is unsure.", "The remaining notes are on the crystal's structure and ground state.", "Without a U, the gap in r²SCAN of a compound with moments on an open d shell can be several times too narrow."]}, "run_times": {"this_property": ["r²SCAN relaxation in a fixed cell, 5 runs (24 atoms, 100 k-points, spin-polarised): from 17 s (1 step) to 24 s (4 steps) on 16 vCPUs (AMD EPYC), summing to 1.7 min.", "r²SCAN single point with band energies, 3 runs (24 atoms, 100 k-points, bands at 48 k-points, spin-polarised): 22 to 38 s each on 16 vCPUs (AMD EPYC), summing to 96 s.", "Together these used 53 vCPU-minutes."]}}